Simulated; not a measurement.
{"material": "amorphous Nd₀.₆Si₀.₄O₁.₇ on 4H-SiC", "family": "amorphous insulators on GaN and silicon carbide", "design": {"channel": "4H-SiC", "host": "Nd", "guest": "Si", "share": 0.4, "nitrogen": 0}, "what": "band alignment of amorphous Nd₀.₆Si₀.₄O₁.₇ on 4H-SiC(0001)", "method": "The line-up is the mean of 10 stacks in r²SCAN, and the insulator's edges are the median of 6 vibrating cells in dielectric-dependent PBE0. All were quenched with the learned potential PET-MAD. The channel's edges are HSE06's, with spin–orbit coupling. The code is our DFT code, but for the channel's lattice and spin–orbit shift and the permittivity, which are VASP's. The interfaces are abrupt, with no interlayer. A stack has a gap if r²SCAN gives it over 0.3 eV at its one k-point. The others are averaged in, and the barriers are unsound if they are the majority. The optical permittivity is from r²SCAN in VASP.", "check_against_measurements": {"summary": "Barriers for holes were compared with 18 photoemission values from three groups, mostly of simple oxides on GaN. A change of insulator within one group's values was 0.63 eV off, against 1.03 eV for predicting no change, but among the metal oxides alone it was hardly better than predicting no change. Barriers for electrons failed the same check (1.6 eV off, no better than no change), and oxynitrides, the interface's own dipole and the other properties are unchecked.", "properties": {"barrier for holes": {"bar": "missed, with an error in a change of 0.63 eV, where 0.5 was allowed and predicting no change gives 1.03", "least_change_taken_as_resolved": "0.65 eV"}}, "failed": {"barrier for electrons": "an error in a change of 1.63 eV, against a bar of 0.50 and 1.60 for predicting no change"}}, "known_limit": "Against 12 measured cases on GaN and SiC, ten of this method's conduction edges were within about 0.8 eV, as often high as low. MgO's was about 3 eV too low, and that of an oxide of Al and Ti 1.5 eV too high. So a change in the barrier for electrons between insulators was no better than predicting none. Where our DFT code holds a lanthanide's 4f shell in the core, it uses pslibrary's PAW files with an added f projector. That projector was set by agreement with VASP, so a repeat in VASP isn't wholly independent.", "caveats": ["The learned potential treated Nd as La. DFT has Nd with its 4f shell in the core, so the edges leave out any 4f levels.", "By our own rule, a cell is partly crystallised if its cations' strongest Bragg peak is over half a perfect crystal's. Glassy ones have 0.15 to 0.4 of it, and some lie between.", "The hybrid's gaps of these glasses can miss those of real films by about 2 eV either way. Silica's is 9.9 eV against a measured 8.9 (Afanas'ev and Stesmans, 2000), and MgO's barriers on GaN are 2.3 eV for holes and 0.1 for electrons, against a measured 1.2 and 2.8 (Supardan and colleagues, 2019)."], "percent_of_stacks_with_a_gap": 100.0, "channel_gap_ev": 3.137, "values": {"electron_barrier_ev": 1.451, "hole_barrier_ev": 1.936, "insulator_gap_ev": 6.524, "density_g_cm3": 5.251, "optical_permittivity": 3.357}, "standard_errors_of_sampling": {"electron_barrier_ev": 0.291, "hole_barrier_ev": 0.292, "insulator_gap_ev": 0.103, "density_g_cm3": 0.054, "optical_permittivity": 0.039}, "partly_crystallised_but_counted_with_the_rest": {"stacks": "0 of 10", "cells_of_the_glass": "0 of 6"}, "definitions": "The barrier for holes is the channel's valence edge less the insulator's, and that for electrons is the insulator's conduction edge less the channel's. By our own rule, the glass's valence edge passes over one filled level for every 20 anions, which in oxides usually puts it 0.2 to 0.7 eV under the highest, and with nitrogen can put it further. Its conduction edge passes over up to as many empty levels that are spread over fewer than ten atoms.", "run_times": ["r²SCAN and HSE06 on the channel's crystal in our DFT code (8 atoms): 8 s on 16 vCPUs (Intel Xeon).", "melt, quench and vibrations of the glass with PET-MAD, 6 runs (100 atoms): 1,886 to 2,344 s each on 4 vCPUs (AMD EPYC).", "r²SCAN relaxation of the glass in our DFT code, 6 runs (100 atoms): 106 to 655 s each on 16 vCPUs (AMD EPYC, Intel Xeon).", "levels of the glass in our DFT code, once with HSE06 and twice with dielectric-dependent PBE0, 6 runs (100 atoms): 160 to 350 s each on 16 vCPUs (AMD EPYC, Intel Xeon).", "melt and quench of the insulator on the channel with PET-MAD, 10 runs (280 atoms): 775 to 2,357 s each on 16 vCPUs (AMD EPYC, Intel Xeon).", "r²SCAN relaxation of the stack in our DFT code, 10 runs (376 atoms): 218 to 390 s each on 16 vCPUs (AMD EPYC, Intel Xeon)."]}